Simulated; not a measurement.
{"formula": "Cs2AgSbCl6", "space_group": "Fm-3m", "property": "an insulator's gap by GW with its levels iterated, and r²SCAN's screening held", "method": {"name": "evGW₀, starting from the crystal as relaxed in r²SCAN+rVV10", "program": "VASP 6.6.1; our DFT code", "as_run": ["evGW₀, by VASP on top of our DFT code's G₀W₀, on the structure that r²SCAN+rVV10 relaxed in our DFT code, without spin–orbit coupling or phonons. The levels in G are iterated, while the orbitals and the screening stay r²SCAN's."], "by_quantity": ["band gap, least direct gap: evGW₀"], "in_general": "The quasiparticle levels are put back into the Green's function until they reproduce themselves, while the orbitals and the screening stay r²SCAN's. That suits s and p semiconductors, and fails where r²SCAN's bands are poor. Spin–orbit coupling and phonons are left out. On nine simple solids it missed measured gaps, with phonons' effect removed, by 0.1 eV on average and 0.4 at worst. Those tests extrapolated the basis, where this calculation takes our DFT code's correction for it, and their errors needn't hold where compact d or f levels form a band edge. Our DFT code calculates the first step and VASP the further cycles. Our own scripts extrapolate the first step in k-points, apply our DFT code's correction for the incomplete basis, add the cycles' change, and interpolate onto denser bands."}, "notes": ["evGW₀, by VASP on top of our DFT code's G₀W₀, on the structure that r²SCAN+rVV10 relaxed in our DFT code, without spin–orbit coupling or phonons. The levels in G are iterated, while the orbitals and the screening stay r²SCAN's."], "caution": "Some of these results are doubtful; see the notes after them.", "values": {"band_gap_by_evGW₀_in_eV": 3.16, "least_direct_gap_by_evGW₀_in_eV": 4.19}, "structure": {"cell": {"a": 10.616}, "sites": [["Cs", "8c", 0.25, 0.25, 0.25], ["Ag", "4a", 0, 0, 0], ["Sb", "4b", 0.5, 0.5, 0.5], ["Cl", "24e", 0.2512, 0, 0]], "relaxed_in": "r²SCAN+rVV10", "starting_structure": "a measured one from the Crystallography Open Database"}, "notes_on_the_results": {"notes": ["Band gap by evGW₀: 3.16 eV, indirect, from X to L. The least direct gap is 4.19 eV, at a point near k = (0.78, 0.44, 0.22). Here k is in the reciprocal axes of the conventional cell.", "Between the two edge states r²SCAN gives a gap of 1.58 eV, one step of GW from it gives 2.94 and evGW₀ gives 3.16.", "One step keeps only the share Z of the correction, 0.77 at the top and 0.79 at the bottom.", "Convergence: the first step is our DFT code's, extrapolated in its k-mesh, and with that program's own correction for its incomplete basis, which VASP's cycles lack. What the cycles add to it is VASP's, on 8 k-points with the screening cut off at 100 eV. The numerical error is about ±0.29 eV, its largest part from the first step. That error's share from the basis isn't measured for this crystal, but is taken as 40% of G₀W₀'s correction for it, and at least 0.25 eV, with more for the cycles.", "The compact d levels of Ag converge very slowly with the basis in GW, so where they form a band edge, the gap rests on our DFT code's correction for that basis, and may be off by a few tenths of an eV. Spin–orbit coupling narrows r²SCAN's gap by 0.04 eV, which isn't included."], "on_the_method": {"caveats": ["The compact d levels of Ag converge very slowly with the basis in GW, so where they form a band edge, the gap rests on our DFT code's correction for that basis, and may be off by a few tenths of an eV.", "The numerical error is about ±0.29 eV, its largest part from the first step. That error's share from the basis isn't measured for this crystal, but is taken as 40% of G₀W₀'s correction for it, and at least 0.25 eV, with more for the cycles."], "uncertainty_of_the_calculation": {"band gap": "0.29 eV"}}}, "run_times": {"this_calculation": ["Our DFT code, G₀W₀@r²SCAN quasiparticle energies with their ground state, 2 runs (10 atoms, 726 bands, 100 eV screening cutoff): 13 s (2×2×2 k-mesh) and 27 s (16 k-points) on 4 vCPUs.", "Our DFT code, G₀W₀@r²SCAN quasiparticle energies without the basis correction, with their ground state (10 atoms, 16 k-points, 726 bands, 100 eV screening cutoff): 28 s on 4 vCPUs (Intel Xeon).", "Our DFT code, G₀W₀@r²SCAN quasiparticle energies with the basis correction, with their ground state (10 atoms, 16 k-points, 405 bands, 101 eV screening cutoff): 24 s on 4 vCPUs (Intel Xeon).", "Our DFT code, r²SCAN+rVV10 single point with band energies (10 atoms, 3×3×3 k-mesh, bands at 1 k-point): 6 s on 4 vCPUs (Intel Xeon).", "Our DFT code, r²SCAN single point, 2 runs (10 atoms): 5 s (3×3×3 k-mesh) and 6 s (5×5×5 k-mesh) on 4 vCPUs (AMD EPYC).", "Our DFT code, r²SCAN single point with band energies, 3 runs (10 atoms, 3×3×3 k-mesh): from 6 s (bands at 1 k-point) to 8 s (bands at 14 k-points) on 4 vCPUs, summing to 22 s.", "Our DFT code, r²SCAN+SOC single point with band energies (10 atoms, 3×3×3 k-mesh, with a search for the band edges over many further k-points): 11 s on 16 vCPUs (Intel Xeon)."]}}